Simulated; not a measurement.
{"material": "amorphous Y₀.₆Ti₀.₄O₁.₇ on 4H-SiC", "family": "amorphous insulators on GaN and silicon carbide", "design": {"channel": "4H-SiC", "host": "Y", "guest": "Ti", "share": 0.4, "nitrogen": 0}, "what": "one periodic stack of amorphous Y₀.₆Ti₀.₄O₁.₇ and 4H-SiC(0001), with two interfaces", "formula": "Ti13Y20C120H24O68Si120", "method": "Quenched from the melt with the learned potential PET-MAD, and partly relaxed in r²SCAN with the channel's inner planes held. The barriers use this stack's line-up, HSE06 edges for the channel, and dielectric-dependent PBE0 edges for the vibrating glass. The channel is two mirrored halves, whose backs are capped with hydrogen and face each other across a gap.", "check_against_measurements": {"summary": "Barriers for holes were compared with 18 photoemission values from three groups, mostly of simple oxides on GaN. A change of insulator within one group's values was 0.63 eV off, against 1.03 eV for predicting no change, but among the metal oxides alone it was hardly better than predicting no change. Barriers for electrons failed the same check (1.6 eV off, no better than no change), and oxynitrides, the interface's own dipole and the other properties are unchecked.", "properties": {"barrier for holes": {"bar": "missed, with an error in a change of 0.63 eV, where 0.5 was allowed and predicting no change gives 1.03", "least_change_taken_as_resolved": "0.65 eV"}}, "failed": {"barrier for electrons": "an error in a change of 1.63 eV, against a bar of 0.50 and 1.60 for predicting no change"}}, "known_limit": "Against 12 measured cases on GaN and SiC, ten of this method's conduction edges were within about 0.8 eV, as often high as low. MgO's was about 3 eV too low, and that of an oxide of Al and Ti 1.5 eV too high. So a change in the barrier for electrons between insulators was no better than predicting none.", "caveats": ["By our own rule, a cell is partly crystallised if its cations' strongest Bragg peak is over half a perfect crystal's. Glassy ones have 0.15 to 0.4 of it, and some lie between.", "The hybrid's gaps of these glasses can miss those of real films by about 2 eV either way. Silica's is 9.9 eV against a measured 8.9 (Afanas'ev and Stesmans, 2000), and MgO's barriers on GaN are 2.3 eV for holes and 0.1 for electrons, against a measured 1.2 and 2.8 (Supardan and colleagues, 2019)."], "quench_ps": 13.8, "partly_crystallised": false, "strongest_bragg_peak_of_the_cations": 0.286, "barriers_ev": {"electrons": -0.3, "holes": 2.633}, "r2scan_gap_at_one_k_point_ev": 1.129, "largest_force_left_ev_angstrom": 0.612, "structure_from_learned_potential": {"lattice_angstrom": [[9.228, 5.328, 0.0], [-9.228, 5.328, 0.0], [0.0, 0.0, 44.088]], "sites_fractional": [["Si", 0.0028, 0.5024, 0.6214], ["Si", 0.1652, 0.8342, 0.6222], ["Si", 0.0003, 0.005, 0.6225], ["Si", 0.167, 0.3377, 0.6212], ["Si", 0.3357, 0.6685, 0.622], ["Si", 0.3352, 0.1704, 0.621], ["Si", 0.5004, 0.5009, 0.6206], ["Si", 0.6698, 0.8393, 0.6224], ["Si", 0.4948, 0.9969, 0.6221], ["Si", 0.6643, 0.3347, 0.6209], ["Si", 0.8364, 0.6675, 0.6224], ["Si", 0.8306, 0.1742, 0.6223], ["C", 0.1689, 0.6697, 0.6075], ["C", 0.3307, 0.0006, 0.6075], ["C", 0.1674, 0.1698, 0.6076], ["C", 0.3346, 0.5029, 0.607], ["C", 0.501, 0.8341, 0.6073], ["C", 0.5004, 0.3354, 0.6063], ["C", 0.6695, 0.6698, 0.6083], ["C", 0.8347, 0.0069, 0.6081], ["C", 0.662, 0.1664, 0.6077], ["C", 0.8342, 0.5003, 0.6075], ["C", 0.0001, 0.8365, 0.608], ["C", 0.9992, 0.3355, 0.607], ["Si", 0.1672, 0.6673, 0.5647], ["Si", 0.3326, 0.9997, 0.5647], ["Si", 0.1665, 0.167, 0.5647], ["Si", 0.3335, 0.5007, 0.5644], ["Si", 0.5001, 0.8333, 0.5647], ["Si", 0.5, 0.3335, 0.5641], ["Si", 0.6674, 0.6675, 0.565], ["Si", 0.8336, 0.0014, 0.565], ["Si", 0.6657, 0.1662, 0.5647], ["Si", 0.8335, 0.5001, 0.5646], ["Si", 1.0, 0.8339, 0.565], ["Si", 0.9996, 0.3334, 0.5645], ["C", 0.1667, 0.5, 0.5503], ["C", 0.3333, 0.8333, 0.5503], ["C", 0.1667, 1.0, 0.5503], ["C", 0.3333, 0.3333, 0.5503], ["C", 0.5, 0.6667, 0.5503], ["C", 0.5, 0.1667, 0.5503], ["C", 0.6667, 0.5, 0.5503], ["C", 0.8333, 0.8333, 0.5503], ["C", 0.6667, 1.0, 0.5503], ["C", 0.8333, 0.3333, 0.5503], ["C", 0.0, 0.6667, 0.5503], ["C", 0.0, 0.1667, 0.5503], ["Si", 0.1667, 0.5, 0.5074], ["Si", 0.3333, 0.8333, 0.5074], ["Si", 0.1667, 1.0, 0.5074], ["Si", 0.3333, 0.3333, 0.5074], ["Si", 0.5, 0.6667, 0.5074], ["Si", 0.5, 0.1667, 0.5074], ["Si", 0.6667, 0.5, 0.5074], ["Si", 0.8333, 0.8333, 0.5074], ["Si", 0.6667, 1.0, 0.5074], ["Si", 0.8333, 0.3333, 0.5074], ["Si", 0.0, 0.6667, 0.5074], ["Si", 0.0, 0.1667, 0.5074], ["C", 0.1667, 0.6667, 0.4931], ["C", 0.3333, 0.0, 0.4931], ["C", 0.1667, 0.1667, 0.4931], ["C", 0.3333, 0.5, 0.4931], ["C", 0.5, 0.8333, 0.4931], ["C", 0.5, 0.3333, 0.4931], ["C", 0.6667, 0.6667, 0.4931], ["C", 0.8333, 0.0, 0.4931], ["C", 0.6667, 0.1667, 0.4931], ["C", 0.8333, 0.5, 0.4931], ["C", 0.0, 0.8333, 0.4931], ["C", 0.0, 0.3333, 0.4931], ["Si", 0.1667, 0.6667, 0.4502], ["Si", 0.3333, 0.0, 0.4502], ["Si", 0.1667, 0.1667, 0.4502], ["Si", 0.3333, 0.5, 0.4502], ["Si", 0.5, 0.8333, 0.4502], ["Si", 0.5, 0.3333, 0.4502], ["Si", 0.6667, 0.6667, 0.4502], ["Si", 0.8333, 0.0, 0.4502], ["Si", 0.6667, 0.1667, 0.4502], ["Si", 0.8333, 0.5, 0.4502], ["Si", 0.0, 0.8333, 0.4502], ["Si", 0.0, 0.3333, 0.4502], ["C", 1.0, 0.5, 0.4361], ["C", 0.1667, 0.8333, 0.4361], ["C", 0.0, 0.0, 0.4361], ["C", 0.1667, 0.3333, 0.4361], ["C", 0.3333, 0.6667, 0.4361], ["C", 0.3333, 0.1667, 0.4361], ["C", 0.5, 0.5, 0.4361], ["C", 0.6667, 0.8333, 0.4361], ["C", 0.5, 1.0, 0.4361], ["C", 0.6667, 0.3333, 0.4361], ["C", 0.8333, 0.6667, 0.4361], ["C", 0.8333, 0.1667, 0.4361], ["Si", 1.0, 0.5, 0.3931], ["Si", 0.1667, 0.8333, 0.3931], ["Si", 0.0, 0.0, 0.3931], ["Si", 0.1667, 0.3333, 0.3931], ["Si", 0.3333, 0.6667, 0.3931], ["Si", 0.3333, 0.1667, 0.3931], ["Si", 0.5, 0.5, 0.3931], ["Si", 0.6667, 0.8333, 0.3931], ["Si", 0.5, 1.0, 0.3931], ["Si", 0.6667, 0.3333, 0.3931], ["Si", 0.8333, 0.6667, 0.3931], ["Si", 0.8333, 0.1667, 0.3931], ["C", 0.1667, 0.6667, 0.3788], ["C", 0.3333, 0.0, 0.3788], ["C", 0.1667, 0.1667, 0.3788], ["C", 0.3333, 0.5, 0.3788], ["C", 0.5, 0.8333, 0.3788], ["C", 0.5, 0.3333, 0.3788], ["C", 0.6667, 0.6667, 0.3788], ["C", 0.8333, 0.0, 0.3788], ["C", 0.6667, 0.1667, 0.3788], ["C", 0.8333, 0.5, 0.3788], ["C", 0.0, 0.8333, 0.3788], ["C", 0.0, 0.3333, 0.3788], ["H", 0.1667, 0.6667, 0.3546], ["H", 0.3333, 0.0, 0.3546], ["H", 0.1667, 0.1667, 0.3546], ["H", 0.3333, 0.5, 0.3546], ["H", 0.5, 0.8333, 0.3546], ["H", 0.5, 0.3333, 0.3546], ["H", 0.6667, 0.6667, 0.3546], ["H", 0.8333, 0.0, 0.3546], ["H", 0.6667, 0.1667, 0.3546], ["H", 0.8333, 0.5, 0.3546], ["H", 0.0, 0.8333, 0.3546], ["H", 0.0, 0.3333, 0.3546], ["Si", 0.002, 0.5035, 0.9998], ["Si", 0.1714, 0.8364, 0.9988], ["Si", 0.0002, 0.0037, 0.9982], ["Si", 0.1681, 0.3296, 0.0009], ["Si", 0.3324, 0.6619, 1.0], ["Si", 0.3405, 0.1697, 0.9995], ["Si", 0.4966, 0.5009, 0.9995], ["Si", 0.6684, 0.8368, 0.9972], ["Si", 0.5047, 0.0038, 0.9999], ["Si", 0.67, 0.3442, 0.9999], ["Si", 0.8394, 0.671, 0.999], ["Si", 0.8352, 0.1747, 0.9993], ["C", 0.1686, 0.6693, 0.0138], ["C", 0.3365, 0.001, 0.0138], ["C", 0.1691, 0.1637, 0.014], ["C", 0.3322, 0.4989, 0.0152], ["C", 0.5009, 0.8332, 0.013], ["C", 0.5015, 0.3371, 0.0145], ["C", 0.6699, 0.6699, 0.0123], ["C", 0.8341, 0.004, 0.0129], ["C", 0.6682, 0.173, 0.0137], ["C", 0.8379, 0.5056, 0.0143], ["C", 0.0039, 0.8378, 0.0127], ["C", 0.0025, 0.3371, 0.0141], ["Si", 0.167, 0.6672, 0.0569], ["Si", 0.3336, 0.9999, 0.0568], ["Si", 0.167, 0.1657, 0.0569], ["Si", 0.3332, 0.4998, 0.0573], ["Si", 0.5004, 0.8332, 0.0565], ["Si", 0.5, 0.3339, 0.057], ["Si", 0.6675, 0.6675, 0.0561], ["Si", 0.8334, 0.0005, 0.0563], ["Si", 0.6668, 0.1678, 0.0568], ["Si", 0.8341, 0.5011, 0.0571], ["Si", 0.0007, 0.8343, 0.0565], ["Si", 0.0003, 0.3341, 0.0569], ["C", 0.1667, 0.5, 0.0713], ["C", 0.3333, 0.8333, 0.0713], ["C", 0.1667, 1.0, 0.0713], ["C", 0.3333, 0.3333, 0.0713], ["C", 0.5, 0.6667, 0.0713], ["C", 0.5, 0.1667, 0.0713], ["C", 0.6667, 0.5, 0.0713], ["C", 0.8333, 0.8333, 0.0713], ["C", 0.6667, 1.0, 0.0713], ["C", 0.8333, 0.3333, 0.0713], ["C", 0.0, 0.6667, 0.0713], ["C", 0.0, 0.1667, 0.0713], ["Si", 0.1667, 0.5, 0.1142], ["Si", 0.3333, 0.8333, 0.1142], ["Si", 0.1667, 1.0, 0.1142], ["Si", 0.3333, 0.3333, 0.1142], ["Si", 0.5, 0.6667, 0.1142], ["Si", 0.5, 0.1667, 0.1142], ["Si", 0.6667, 0.5, 0.1142], ["Si", 0.8333, 0.8333, 0.1142], ["Si", 0.6667, 1.0, 0.1142], ["Si", 0.8333, 0.3333, 0.1142], ["Si", 0.0, 0.6667, 0.1142], ["Si", 0.0, 0.1667, 0.1142], ["C", 0.1667, 0.6667, 0.1285], ["C", 0.3333, 0.0, 0.1285], ["C", 0.1667, 0.1667, 0.1285], ["C", 0.3333, 0.5, 0.1285], ["C", 0.5, 0.8333, 0.1285], ["C", 0.5, 0.3333, 0.1285], ["C", 0.6667, 0.6667, 0.1285], ["C", 0.8333, 0.0, 0.1285], ["C", 0.6667, 0.1667, 0.1285], ["C", 0.8333, 0.5, 0.1285], ["C", 0.0, 0.8333, 0.1285], ["C", 0.0, 0.3333, 0.1285], ["Si", 0.1667, 0.6667, 0.1713], ["Si", 0.3333, 0.0, 0.1713], ["Si", 0.1667, 0.1667, 0.1713], ["Si", 0.3333, 0.5, 0.1713], ["Si", 0.5, 0.8333, 0.1713], ["Si", 0.5, 0.3333, 0.1713], ["Si", 0.6667, 0.6667, 0.1713], ["Si", 0.8333, 0.0, 0.1713], ["Si", 0.6667, 0.1667, 0.1713], ["Si", 0.8333, 0.5, 0.1713], ["Si", 0.0, 0.8333, 0.1713], ["Si", 0.0, 0.3333, 0.1713], ["C", 1.0, 0.5, 0.1855], ["C", 0.1667, 0.8333, 0.1855], ["C", 0.0, 0.0, 0.1855], ["C", 0.1667, 0.3333, 0.1855], ["C", 0.3333, 0.6667, 0.1855], ["C", 0.3333, 0.1667, 0.1855], ["C", 0.5, 0.5, 0.1855], ["C", 0.6667, 0.8333, 0.1855], ["C", 0.5, 1.0, 0.1855], ["C", 0.6667, 0.3333, 0.1855], ["C", 0.8333, 0.6667, 0.1855], ["C", 0.8333, 0.1667, 0.1855], ["Si", 1.0, 0.5, 0.2284], ["Si", 0.1667, 0.8333, 0.2284], ["Si", 0.0, 0.0, 0.2284], ["Si", 0.1667, 0.3333, 0.2284], ["Si", 0.3333, 0.6667, 0.2284], ["Si", 0.3333, 0.1667, 0.2284], ["Si", 0.5, 0.5, 0.2284], ["Si", 0.6667, 0.8333, 0.2284], ["Si", 0.5, 1.0, 0.2284], ["Si", 0.6667, 0.3333, 0.2284], ["Si", 0.8333, 0.6667, 0.2284], ["Si", 0.8333, 0.1667, 0.2284], ["C", 0.1667, 0.6667, 0.2427], ["C", 0.3333, 0.0, 0.2427], ["C", 0.1667, 0.1667, 0.2427], ["C", 0.3333, 0.5, 0.2427], ["C", 0.5, 0.8333, 0.2427], ["C", 0.5, 0.3333, 0.2427], ["C", 0.6667, 0.6667, 0.2427], ["C", 0.8333, 0.0, 0.2427], ["C", 0.6667, 0.1667, 0.2427], ["C", 0.8333, 0.5, 0.2427], ["C", 0.0, 0.8333, 0.2427], ["C", 0.0, 0.3333, 0.2427], ["H", 0.1667, 0.6667, 0.267], ["H", 0.3333, 0.0, 0.267], ["H", 0.1667, 0.1667, 0.267], ["H", 0.3333, 0.5, 0.267], ["H", 0.5, 0.8333, 0.267], ["H", 0.5, 0.3333, 0.267], ["H", 0.6667, 0.6667, 0.267], ["H", 0.8333, 0.0, 0.267], ["H", 0.6667, 0.1667, 0.267], ["H", 0.8333, 0.5, 0.267], ["H", 0.0, 0.8333, 0.267], ["H", 0.0, 0.3333, 0.267], ["O", 0.0504, 0.8293, 0.9069], ["O", 0.7859, 0.472, 0.8237], ["Y", 0.1131, 0.6766, 0.7555], ["O", 0.5355, 0.3551, 0.9031], ["Y", 0.1457, 0.4476, 0.9344], ["O", 0.1548, 0.6507, 0.9144], ["O", 0.857, 0.6714, 0.9608], ["O", 0.7211, 0.6147, 0.7758], ["O", 0.3667, 0.6688, 0.8134], ["O", 0.6534, 0.3344, 0.6584], ["O", 0.6012, 0.9062, 0.8349], ["O", 0.5714, 0.2496, 0.7751], ["O", 0.4974, 0.2134, 0.8385], ["O", 0.3113, 0.8639, 0.7733], ["Y", 0.1701, 0.019, 0.6923], ["O", 0.5789, 0.5025, 0.7111], ["O", 0.0061, 0.7817, 0.7832], ["O", 0.469, 0.8335, 0.7124], ["Ti", 0.7419, 0.0252, 0.8077], ["O", 0.8557, 0.6603, 0.6593], ["Ti", 0.1553, 0.4709, 0.6883], ["O", 0.345, 0.18, 0.658], ["O", 0.2968, 0.3432, 0.7657], ["Y", 0.5412, 0.6808, 0.6937], ["O", 0.0034, 0.0131, 0.6596], ["O", 0.3204, 0.6453, 0.9627], ["Ti", 0.4949, 0.3432, 0.6852], ["O", 0.3289, 0.9113, 0.8331], ["O", 0.0464, 0.0763, 0.7265], ["O", 0.0072, 0.3033, 0.8978], ["Y", 0.8261, 0.0314, 0.9334], ["Ti", 0.8314, 0.6579, 0.8108], ["O", 0.3641, 0.0145, 0.9028], ["O", 0.7424, 0.1929, 0.8273], ["Y", 0.8852, 0.3707, 0.8707], ["O", 0.7369, 0.8413, 0.7183], ["Ti", 0.9956, 0.6567, 0.9337], ["O", 0.8634, 0.9759, 0.7924], ["O", 0.9946, 0.0056, 0.96], ["O", 0.6994, 0.1772, 0.8959], ["Ti", 0.4183, 0.8487, 0.8043], ["Y", 0.5115, 0.6849, 0.8587], ["O", 0.4993, 0.4914, 0.6576], ["Y", 0.8666, 0.792, 0.8773], ["Y", 0.5285, 0.4167, 0.7555], ["O", 0.8668, 0.5525, 0.9034], ["Ti", 0.1987, 0.2941, 0.7311], ["O", 0.1599, 0.8275, 0.6601], ["O", 0.1984, 0.2148, 0.8998], ["O", 0.82, 0.1916, 0.6594], ["O", 0.0033, 0.776, 0.7173], ["Y", 0.5604, 0.1999, 0.932], ["O", 0.1071, 0.5162, 0.788], ["Ti", 0.1688, 0.4841, 0.824], ["O", 0.6524, 0.6956, 0.8964], ["O", 0.3341, 0.4635, 0.8511], ["O", 0.1597, 0.6493, 0.7057], ["Y", 0.8832, 0.8518, 0.7505], ["O", 0.1652, 0.3536, 0.6576], ["O", 0.4707, 0.9734, 0.6585], ["O", 0.7256, 0.7022, 0.8355], ["O", 0.1641, 0.1232, 0.8436], ["O", 0.8347, 0.1877, 0.9623], ["O", 0.5098, 0.0084, 0.9623], ["O", 0.5971, 0.9779, 0.7802], ["O", 0.0292, 0.2927, 0.8384], ["Ti", 0.3405, 0.8323, 0.6866], ["O", 0.3079, 0.4905, 0.7114], ["O", 0.4223, 0.8049, 0.8847], ["O", 0.5739, 0.2521, 0.7106], ["O", 0.9028, 0.0138, 0.8834], ["O", 0.0056, 0.5137, 0.9618], ["Y", 0.3709, 0.8253, 0.9338], ["O", 0.7324, 0.1401, 0.7161], ["Y", 0.3801, 0.2967, 0.8675], ["Y", 0.1819, 0.7724, 0.8727], ["O", 0.1747, 0.8358, 0.9606], ["O", 0.338, 0.6681, 0.6597], ["O", 0.3562, 0.1657, 0.9624], ["O", 0.8641, 0.4698, 0.7086], ["O", 0.3169, 0.9575, 0.7119], ["Y", 0.1844, 0.0416, 0.9312], ["O", 0.675, 0.3706, 0.9632], ["O", 0.0132, 0.5082, 0.6586], ["O", 0.1631, 0.3127, 0.9646], ["O", 0.6724, 0.8487, 0.9598], ["Y", 0.6458, 0.5452, 0.932], ["O", 0.4845, 0.5019, 0.9632], ["O", 0.3266, 0.2485, 0.7116], ["O", 0.0982, 0.5619, 0.8506], ["Ti", 0.7511, 0.2879, 0.6924], ["Y", 0.5286, 0.0349, 0.8665], ["Y", 0.5174, 0.0447, 0.7386], ["O", 0.6777, 0.8493, 0.6591], ["Ti", 0.976, 0.6421, 0.6874], ["O", 0.0413, 0.3186, 0.7122], ["Y", 0.851, 0.0428, 0.6926], ["Ti", 0.6479, 0.2858, 0.8131], ["O", 0.0123, 0.7877, 0.8415], ["Y", 0.1649, 0.9636, 0.8136], ["Ti", 0.0582, 0.1862, 0.8707]]}, "structure_after_r2scan": {"lattice_angstrom": [[9.228, 5.328, 0.0], [-9.228, 5.328, 0.0], [0.0, 0.0, 44.088]], "sites_fractional": [["Si", 0.0009, 0.4998, 0.6215], ["Si", 0.1642, 0.8316, 0.622], ["Si", 0.9999, 0.0023, 0.6223], ["Si", 0.1655, 0.3347, 0.6214], ["Si", 0.3343, 0.6657, 0.6219], ["Si", 0.3348, 0.1683, 0.6209], ["Si", 0.4996, 0.4985, 0.6206], ["Si", 0.668, 0.8357, 0.6224], ["Si", 0.494, 0.9944, 0.6223], ["Si", 0.6647, 0.3331, 0.6211], ["Si", 0.8352, 0.6657, 0.6222], ["Si", 0.8301, 0.1724, 0.6223], ["C", 0.1675, 0.667, 0.6078], ["C", 0.3302, 0.9986, 0.6077], ["C", 0.1669, 0.1679, 0.6078], ["C", 0.3336, 0.5002, 0.6073], ["C", 0.5, 0.8319, 0.6076], ["C", 0.5004, 0.3337, 0.6066], ["C", 0.6683, 0.6675, 0.6084], ["C", 0.8336, 0.0043, 0.6085], ["C", 0.6613, 0.1645, 0.608], ["C", 0.8333, 0.4989, 0.6077], ["C", 0.9992, 0.8342, 0.608], ["C", 0.9985, 0.3336, 0.6072], ["Si", 0.167, 0.6668, 0.5647], ["Si", 0.3325, 0.9994, 0.5647], ["Si", 0.1665, 0.1668, 0.5647], ["Si", 0.3334, 0.5002, 0.5645], ["Si", 0.4999, 0.8329, 0.5647], ["Si", 0.5001, 0.3332, 0.5641], ["Si", 0.6672, 0.667, 0.5649], ["Si", 0.8334, 0.0012, 0.5651], ["Si", 0.6654, 0.1659, 0.5648], ["Si", 0.8333, 0.4997, 0.5646], ["Si", 0.9999, 0.8335, 0.5648], ["Si", 0.9995, 0.3332, 0.5645], ["C", 0.1667, 0.5, 0.5503], ["C", 0.3333, 0.8333, 0.5503], ["C", 0.1667, 1.0, 0.5503], ["C", 0.3333, 0.3333, 0.5503], ["C", 0.5, 0.6667, 0.5503], ["C", 0.5, 0.1667, 0.5503], ["C", 0.6667, 0.5, 0.5503], ["C", 0.8333, 0.8333, 0.5503], ["C", 0.6667, 1.0, 0.5503], ["C", 0.8333, 0.3333, 0.5503], ["C", 0.0, 0.6667, 0.5503], ["C", 0.0, 0.1667, 0.5503], ["Si", 0.1667, 0.5, 0.5074], ["Si", 0.3333, 0.8333, 0.5074], ["Si", 0.1667, 1.0, 0.5074], ["Si", 0.3333, 0.3333, 0.5074], ["Si", 0.5, 0.6667, 0.5074], ["Si", 0.5, 0.1667, 0.5074], ["Si", 0.6667, 0.5, 0.5074], ["Si", 0.8333, 0.8333, 0.5074], ["Si", 0.6667, 1.0, 0.5074], ["Si", 0.8333, 0.3333, 0.5074], ["Si", 0.0, 0.6667, 0.5074], ["Si", 0.0, 0.1667, 0.5074], ["C", 0.1667, 0.6667, 0.4931], ["C", 0.3333, 0.0, 0.4931], ["C", 0.1667, 0.1667, 0.4931], ["C", 0.3333, 0.5, 0.4931], ["C", 0.5, 0.8333, 0.4931], ["C", 0.5, 0.3333, 0.4931], ["C", 0.6667, 0.6667, 0.4931], ["C", 0.8333, 0.0, 0.4931], ["C", 0.6667, 0.1667, 0.4931], ["C", 0.8333, 0.5, 0.4931], ["C", 0.0, 0.8333, 0.4931], ["C", 0.0, 0.3333, 0.4931], ["Si", 0.1667, 0.6667, 0.4502], ["Si", 0.3333, 0.0, 0.4502], ["Si", 0.1667, 0.1667, 0.4502], ["Si", 0.3333, 0.5, 0.4502], ["Si", 0.5, 0.8333, 0.4502], ["Si", 0.5, 0.3333, 0.4502], ["Si", 0.6667, 0.6667, 0.4502], ["Si", 0.8333, 0.0, 0.4502], ["Si", 0.6667, 0.1667, 0.4502], ["Si", 0.8333, 0.5, 0.4502], ["Si", 0.0, 0.8333, 0.4502], ["Si", 0.0, 0.3333, 0.4502], ["C", 1.0, 0.5, 0.4361], ["C", 0.1667, 0.8333, 0.4361], ["C", 0.0, 0.0, 0.4361], ["C", 0.1667, 0.3333, 0.4361], ["C", 0.3333, 0.6667, 0.4361], ["C", 0.3333, 0.1667, 0.4361], ["C", 0.5, 0.5, 0.4361], ["C", 0.6667, 0.8333, 0.4361], ["C", 0.5, 1.0, 0.4361], ["C", 0.6667, 0.3333, 0.4361], ["C", 0.8333, 0.6667, 0.4361], ["C", 0.8333, 0.1667, 0.4361], ["Si", 1.0, 0.5, 0.3931], ["Si", 0.1667, 0.8333, 0.3931], ["Si", 0.0, 0.0, 0.3931], ["Si", 0.1667, 0.3333, 0.3931], ["Si", 0.3333, 0.6667, 0.3931], ["Si", 0.3333, 0.1667, 0.3931], ["Si", 0.5, 0.5, 0.3931], ["Si", 0.6667, 0.8333, 0.3931], ["Si", 0.5, 1.0, 0.3931], ["Si", 0.6667, 0.3333, 0.3931], ["Si", 0.8333, 0.6667, 0.3931], ["Si", 0.8333, 0.1667, 0.3931], ["C", 0.1667, 0.6667, 0.3788], ["C", 0.3333, 0.0, 0.3788], ["C", 0.1667, 0.1667, 0.3788], ["C", 0.3333, 0.5, 0.3788], ["C", 0.5, 0.8333, 0.3788], ["C", 0.5, 0.3333, 0.3788], ["C", 0.6667, 0.6667, 0.3788], ["C", 0.8333, 0.0, 0.3788], ["C", 0.6667, 0.1667, 0.3788], ["C", 0.8333, 0.5, 0.3788], ["C", 0.0, 0.8333, 0.3788], ["C", 0.0, 0.3333, 0.3788], ["H", 0.1667, 0.6667, 0.3546], ["H", 0.3333, 0.0, 0.3546], ["H", 0.1667, 0.1667, 0.3546], ["H", 0.3333, 0.5, 0.3546], ["H", 0.5, 0.8333, 0.3546], ["H", 0.5, 0.3333, 0.3546], ["H", 0.6667, 0.6667, 0.3546], ["H", 0.8333, 0.0, 0.3546], ["H", 0.6667, 0.1667, 0.3546], ["H", 0.8333, 0.5, 0.3546], ["H", 0.0, 0.8333, 0.3546], ["H", 0.0, 0.3333, 0.3546], ["Si", 0.9977, 0.5023, 0.0017], ["Si", 0.1681, 0.8323, 0.9996], ["Si", 0.9988, 0.001, 0.9982], ["Si", 0.1718, 0.3295, 0.0008], ["Si", 0.3274, 0.6562, 0.0009], ["Si", 0.3386, 0.1663, 0.9995], ["Si", 0.4974, 0.5003, 0.0003], ["Si", 0.6658, 0.835, 0.9973], ["Si", 0.5007, 0.9976, 0.9999], ["Si", 0.6665, 0.3381, 0.9998], ["Si", 0.8347, 0.6677, 0.9995], ["Si", 0.8375, 0.1735, 0.9989], ["C", 0.1658, 0.6668, 0.0147], ["C", 0.3346, 0.9981, 0.014], ["C", 0.1679, 0.1617, 0.0138], ["C", 0.3326, 0.4968, 0.0158], ["C", 0.4979, 0.8291, 0.0132], ["C", 0.4999, 0.3341, 0.0144], ["C", 0.6686, 0.6696, 0.0129], ["C", 0.8333, 0.0025, 0.0127], ["C", 0.6676, 0.1686, 0.0129], ["C", 0.8321, 0.5015, 0.0149], ["C", 0.0011, 0.8348, 0.0129], ["C", 0.0035, 0.3362, 0.0139], ["Si", 0.1666, 0.667, 0.0573], ["Si", 0.3333, 0.9994, 0.0569], ["Si", 0.1669, 0.1653, 0.0568], ["Si", 0.3331, 0.4993, 0.0576], ["Si", 0.4997, 0.8323, 0.0565], ["Si", 0.4996, 0.3333, 0.057], ["Si", 0.6673, 0.6676, 0.0563], ["Si", 0.8333, 0.0004, 0.0562], ["Si", 0.6668, 0.167, 0.0565], ["Si", 0.8326, 0.5003, 0.0573], ["Si", 0.0002, 0.8339, 0.0565], ["Si", 0.0006, 0.3338, 0.0569], ["C", 0.1667, 0.5, 0.0713], ["C", 0.3333, 0.8333, 0.0713], ["C", 0.1667, 1.0, 0.0713], ["C", 0.3333, 0.3333, 0.0713], ["C", 0.5, 0.6667, 0.0713], ["C", 0.5, 0.1667, 0.0713], ["C", 0.6667, 0.5, 0.0713], ["C", 0.8333, 0.8333, 0.0713], ["C", 0.6667, 1.0, 0.0713], ["C", 0.8333, 0.3333, 0.0713], ["C", 0.0, 0.6667, 0.0713], ["C", 0.0, 0.1667, 0.0713], ["Si", 0.1667, 0.5, 0.1142], ["Si", 0.3333, 0.8333, 0.1142], ["Si", 0.1667, 1.0, 0.1142], ["Si", 0.3333, 0.3333, 0.1142], ["Si", 0.5, 0.6667, 0.1142], ["Si", 0.5, 0.1667, 0.1142], ["Si", 0.6667, 0.5, 0.1142], ["Si", 0.8333, 0.8333, 0.1142], ["Si", 0.6667, 1.0, 0.1142], ["Si", 0.8333, 0.3333, 0.1142], ["Si", 0.0, 0.6667, 0.1142], ["Si", 0.0, 0.1667, 0.1142], ["C", 0.1667, 0.6667, 0.1285], ["C", 0.3333, 0.0, 0.1285], ["C", 0.1667, 0.1667, 0.1285], ["C", 0.3333, 0.5, 0.1285], ["C", 0.5, 0.8333, 0.1285], ["C", 0.5, 0.3333, 0.1285], ["C", 0.6667, 0.6667, 0.1285], ["C", 0.8333, 0.0, 0.1285], ["C", 0.6667, 0.1667, 0.1285], ["C", 0.8333, 0.5, 0.1285], ["C", 0.0, 0.8333, 0.1285], ["C", 0.0, 0.3333, 0.1285], ["Si", 0.1667, 0.6667, 0.1713], ["Si", 0.3333, 0.0, 0.1713], ["Si", 0.1667, 0.1667, 0.1713], ["Si", 0.3333, 0.5, 0.1713], ["Si", 0.5, 0.8333, 0.1713], ["Si", 0.5, 0.3333, 0.1713], ["Si", 0.6667, 0.6667, 0.1713], ["Si", 0.8333, 0.0, 0.1713], ["Si", 0.6667, 0.1667, 0.1713], ["Si", 0.8333, 0.5, 0.1713], ["Si", 0.0, 0.8333, 0.1713], ["Si", 0.0, 0.3333, 0.1713], ["C", 1.0, 0.5, 0.1855], ["C", 0.1667, 0.8333, 0.1855], ["C", 0.0, 0.0, 0.1855], ["C", 0.1667, 0.3333, 0.1855], ["C", 0.3333, 0.6667, 0.1855], ["C", 0.3333, 0.1667, 0.1855], ["C", 0.5, 0.5, 0.1855], ["C", 0.6667, 0.8333, 0.1855], ["C", 0.5, 1.0, 0.1855], ["C", 0.6667, 0.3333, 0.1855], ["C", 0.8333, 0.6667, 0.1855], ["C", 0.8333, 0.1667, 0.1855], ["Si", 1.0, 0.5, 0.2284], ["Si", 0.1667, 0.8333, 0.2284], ["Si", 0.0, 0.0, 0.2284], ["Si", 0.1667, 0.3333, 0.2284], ["Si", 0.3333, 0.6667, 0.2284], ["Si", 0.3333, 0.1667, 0.2284], ["Si", 0.5, 0.5, 0.2284], ["Si", 0.6667, 0.8333, 0.2284], ["Si", 0.5, 1.0, 0.2284], ["Si", 0.6667, 0.3333, 0.2284], ["Si", 0.8333, 0.6667, 0.2284], ["Si", 0.8333, 0.1667, 0.2284], ["C", 0.1667, 0.6667, 0.2427], ["C", 0.3333, 0.0, 0.2427], ["C", 0.1667, 0.1667, 0.2427], ["C", 0.3333, 0.5, 0.2427], ["C", 0.5, 0.8333, 0.2427], ["C", 0.5, 0.3333, 0.2427], ["C", 0.6667, 0.6667, 0.2427], ["C", 0.8333, 0.0, 0.2427], ["C", 0.6667, 0.1667, 0.2427], ["C", 0.8333, 0.5, 0.2427], ["C", 0.0, 0.8333, 0.2427], ["C", 0.0, 0.3333, 0.2427], ["H", 0.1667, 0.6667, 0.267], ["H", 0.3333, 0.0, 0.267], ["H", 0.1667, 0.1667, 0.267], ["H", 0.3333, 0.5, 0.267], ["H", 0.5, 0.8333, 0.267], ["H", 0.5, 0.3333, 0.267], ["H", 0.6667, 0.6667, 0.267], ["H", 0.8333, 0.0, 0.267], ["H", 0.6667, 0.1667, 0.267], ["H", 0.8333, 0.5, 0.267], ["H", 0.0, 0.8333, 0.267], ["H", 0.0, 0.3333, 0.267], ["O", 0.0488, 0.8139, 0.9065], ["O", 0.7864, 0.4329, 0.8314], ["Y", 0.0663, 0.6161, 0.7543], ["O", 0.5159, 0.3245, 0.9027], ["Y", 0.0878, 0.4068, 0.9375], ["O", 0.1393, 0.6242, 0.916], ["O", 0.8458, 0.6645, 0.9614], ["O", 0.6675, 0.4845, 0.7855], ["O", 0.3441, 0.6376, 0.8137], ["O", 0.6581, 0.3349, 0.6591], ["O", 0.5884, 0.8753, 0.8345], ["O", 0.5404, 0.1927, 0.7749], ["O", 0.4966, 0.1915, 0.8387], ["O", 0.2515, 0.8078, 0.7758], ["Y", 0.1738, 0.0172, 0.6915], ["O", 0.5751, 0.4901, 0.7123], ["O", 0.9532, 0.7269, 0.7817], ["O", 0.4708, 0.8259, 0.7117], ["Ti", 0.7121, 0.9894, 0.8054], ["O", 0.8529, 0.6595, 0.6595], ["Ti", 0.1593, 0.474, 0.6874], ["O", 0.3463, 0.1773, 0.6582], ["O", 0.2751, 0.3212, 0.7649], ["Y", 0.5407, 0.6693, 0.6941], ["O", 0.0033, 0.0076, 0.6595], ["O", 0.3027, 0.629, 0.9643], ["Ti", 0.4987, 0.3406, 0.6843], ["O", 0.313, 0.8819, 0.8332], ["O", 0.042, 0.0749, 0.7242], ["O", 0.9859, 0.2539, 0.8986], ["Y", 0.8222, 0.0242, 0.9313], ["Ti", 0.8063, 0.6014, 0.8125], ["O", 0.3605, 0.9901, 0.9035], ["O", 0.7237, 0.1616, 0.823], ["Y", 0.8733, 0.3177, 0.8657], ["O", 0.7366, 0.8318, 0.7191], ["Ti", 0.9864, 0.6512, 0.9352], ["O", 0.8438, 0.9523, 0.7906], ["O", 0.9935, 0.0012, 0.96], ["O", 0.6875, 0.1384, 0.8958], ["Ti", 0.3835, 0.8111, 0.8022], ["Y", 0.4972, 0.6543, 0.8573], ["O", 0.5002, 0.4884, 0.6579], ["Y", 0.8511, 0.7466, 0.8778], ["Y", 0.4971, 0.355, 0.7529], ["O", 0.8495, 0.5496, 0.9061], ["Ti", 0.1919, 0.2906, 0.7294], ["O", 0.1579, 0.8225, 0.6602], ["O", 0.1875, 0.1781, 0.8975], ["O", 0.8214, 0.1888, 0.6597], ["O", 0.0065, 0.7798, 0.7161], ["Y", 0.5526, 0.1781, 0.9315], ["O", 0.0819, 0.4751, 0.7889], ["Ti", 0.1564, 0.4449, 0.8238], ["O", 0.6335, 0.6619, 0.8949], ["O", 0.3203, 0.4287, 0.8481], ["O", 0.1607, 0.6484, 0.7058], ["Y", 0.8968, 0.864, 0.749], ["O", 0.1617, 0.3472, 0.6581], ["O", 0.4706, 0.9701, 0.6589], ["O", 0.7107, 0.6662, 0.8346], ["O", 0.1475, 0.0781, 0.842], ["O", 0.8534, 0.1936, 0.9613], ["O", 0.5001, 0.992, 0.9623], ["O", 0.5596, 0.9296, 0.7787], ["O", 0.0132, 0.2521, 0.8385], ["Ti", 0.3407, 0.8285, 0.6867], ["O", 0.31, 0.4868, 0.7107], ["O", 0.406, 0.772, 0.8841], ["O", 0.5804, 0.2502, 0.7112], ["O", 0.8912, 0.972, 0.884], ["O", 0.9887, 0.51, 0.9641], ["Y", 0.3648, 0.8003, 0.934], ["O", 0.743, 0.142, 0.7162], ["Y", 0.3679, 0.2644, 0.8659], ["Y", 0.1683, 0.7327, 0.8733], ["O", 0.1671, 0.8259, 0.9613], ["O", 0.3333, 0.6615, 0.6599], ["O", 0.3523, 0.1558, 0.9624], ["O", 0.8708, 0.4753, 0.7111], ["O", 0.3235, 0.9578, 0.712], ["Y", 0.1794, 0.0224, 0.932], ["O", 0.6668, 0.3528, 0.9627], ["O", 0.0072, 0.5031, 0.6591], ["O", 0.176, 0.3165, 0.9644], ["O", 0.6693, 0.8509, 0.96], ["Y", 0.6335, 0.5184, 0.9314], ["O", 0.491, 0.5047, 0.9641], ["O", 0.3276, 0.2433, 0.712], ["O", 0.0891, 0.5181, 0.8523], ["Ti", 0.7614, 0.2924, 0.6931], ["Y", 0.5123, 0.0022, 0.8659], ["Y", 0.5263, 0.0354, 0.737], ["O", 0.674, 0.8409, 0.6594], ["Ti", 0.979, 0.6469, 0.6864], ["O", 0.0435, 0.3341, 0.714], ["Y", 0.8408, 0.0265, 0.69], ["Ti", 0.6367, 0.269, 0.8113], ["O", 0.996, 0.7369, 0.8417], ["Y", 0.1347, 0.9073, 0.8128], ["Ti", 0.0441, 0.1399, 0.8699]]}, "definitions": "The barrier for holes is the channel's valence edge less the insulator's, and that for electrons is the insulator's conduction edge less the channel's. By our own rule, the glass's valence edge passes over one filled level for every 20 anions, which in oxides usually puts it 0.2 to 0.7 eV under the highest, and with nitrogen can put it further. Its conduction edge passes over up to as many empty levels that are spread over fewer than ten atoms.", "run_times": ["r²SCAN and HSE06 on the channel's crystal (8 atoms): 8 s on 16 vCPUs (Intel Xeon).", "melt, quench and vibrations of the glass with PET-MAD, 6 runs (100 atoms): 2,021 to 2,573 s each on 4 vCPUs (AMD EPYC).", "r²SCAN relaxation of the glass in the DFT code, 6 runs (100 atoms): 117 to 569 s each on 16 vCPUs (AMD EPYC, Intel Xeon).", "levels of the glass in the DFT code, once with HSE06 and twice with dielectric-dependent PBE0, 6 runs (100 atoms): 233 to 410 s each on 16 vCPUs (AMD EPYC, Intel Xeon).", "melt and quench of the insulator on the channel with PET-MAD, 10 runs (269 atoms): 490 to 1,411 s each on 16 vCPUs (AMD EPYC, Intel Xeon).", "r²SCAN relaxation of the stack in the DFT code, 10 runs (365 atoms): 255 to 1,136 s each on 16 vCPUs (Intel Xeon)."]}